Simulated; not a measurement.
{"formula": "Nd2Fe2Si2C", "space_group": "C2/m", "property": "magnetic moments under pressure", "method": {"name": "r²SCAN, from cells of slightly less and more volume with the shape and atoms relaxed, at 0 K", "program": "our DFT code", "known_error": "In our tests of r²SCAN on three strongly magnetic metals, the net moment's fall with pressure was within 12% of the measured one in two of them, but three times too small in YFe₂, and in 29 crystals whose d ln m/d ln V was 1 or more, another meta-GGA found no magnetic order in half, and typically differed by a factor of two in the rest; none of those tests used our PAW files with 4f in the core."}, "notes": ["The remaining notes are on the crystal's structure and ground state.", "Nd is calculated as trivalent, with its 4f electrons held in the core, so their moment and levels are left out. Its PAW file is pslibrary's, regenerated with an added f projector that was set by agreement with VASP.", "r²SCAN can give a metal moments that are too large, or that the real one lacks, and can choose the wrong order."], "caution": "The crystal's structure or ground state is in some doubt; see the notes after the results.", "values": {"log_moment_slope_with_log_volume": 1.74, "hydrostatic_bulk_modulus_GPa": 88.0}, "structure": {"cell": {"a": 11.021, "b": 4.043, "c": 7.059, "beta": 130.19}, "sites": [["Nd", "4i", 0.4421, 0, 0.7036], ["Fe", "4i", 0.1957, 0, 0.0925], ["Si", "4i", 0.1723, 0, 0.7354], ["C", "2a", 0, 0, 0]], "relaxed_in": "r²SCAN", "starting_structure": "a calculated one from the Materials Project"}, "ground_state": {"method": "r²SCAN", "program": "our DFT code", "energy_above_hull_meV_per_atom": 0, "magnetic_order_without_4f_moments": "antiferromagnetic"}, "notes_on_the_results": {"notes": ["With 2% less and more volume (steps of 0.02 in ln V), and the shape and atoms relaxed, in the same magnetic order, the pressure changes by +1.84 and −1.68 GPa, which is a bulk modulus of 88.0 GPa. Each 1% of volume changes a by 0.32%, b by 0.19% and c by 0.25%, and the angles too.", "The integral of the spin density's size, which is 0.64 μB per atom, changes by −3.69% when squeezed and by +3.26% when stretched, so d ln m/d ln V is 1.74.", "The remaining notes are on the crystal's structure and ground state.", "In its magnetic order, a distortion strains the crystal by up to 0.3% and shifts atoms by up to 0.02 Å, which is averaged out in the structure that is given."]}, "run_times": {"this_property": ["Our DFT code, r²SCAN relaxation in a fixed cell, 9 runs (14 atoms, 420 k-points, spin-polarised): from 65 s (3 steps) to 1.9 min (4 steps) on 16 vCPUs (AMD EPYC), summing to 13 min."]}}